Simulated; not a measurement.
{"formula": "AgAlS1.25Se0.75", "space_group": "I-42d", "property": "random alloy", "of": {"alloy": "AgAl(S1-xSex)2", "x": 0.375}, "method": {"name": "r²SCAN on a special quasirandom cell of 96 atoms, at 0 K and without the entropy of mixing; the gap is HSE06's without spin–orbit coupling, self-consistent on one k-point, plus what a dense mesh adds in the end members, and with degenerate band edges averaged", "program": "The DFT code, and icet 4.0 for the arrangement", "known_error": "In our tests on 14 alloys of tetrahedral semiconductors, the gap (with spin–orbit coupling, where that was calculated) was on average 0.2 eV narrower than the measured one (mostly at low temperature); outside the nitrides the bowing was on average 0.1 eV off, and usually too small; and six alloys' interaction parameters lay on average 0.03 eV from those fitted to phase diagrams, usually above."}, "notes": ["The gap with spin–orbit coupling is HSE06's, less the 0.02 eV that the coupling takes from the end members' gaps in r²SCAN, in proportion.", "The distances are means over each shared site's 4 nearest atoms.", "The formation energy is relative to fcc Ag, fcc Al, trigonal Se and orthorhombic S₈."], "structure": {"cell": {"a": 5.83, "c": 10.556}, "sites": [["Ag", "4a", 0, 0, 0], ["Al", "4b", 0, 0, 0.5], [{"S": 0.625, "Se": 0.375}, "8d", 0.2921, 0.25, 0.125]], "relaxed_in": "r²SCAN", "starting_structure": "one between the relaxed AgAlS2 and AgAlSe2, both begun in the structure of AgAlS2, which is a measured one from the Crystallography Open Database"}, "values": {"band_gap_eV": 2.72, "band_gap_with_spin_orbit_eV": 2.7, "gap_type": "direct", "valence_top_at": "Γ", "conduction_bottom_at": "Γ", "bowing_at_this_x_eV": 0.52, "end_members_gaps_in_this_structure_eV": {"AgAlS2": 3.16, "AgAlSe2": 2.31}, "mixing_energy_meV_per_atom": 5.2, "interaction_parameter_eV_per_shared_site": 0.044, "formation_energy_eV_per_atom": -0.843, "density_g_per_cm3": 4.34, "volume_Å3_per_atom": 22.42, "volume_above_vegards_law_percent": -0.2, "mean_nearest_neighbour_distances_Å": {"Ag–S": 2.57, "Ag–Se": 2.67, "Al–S": 2.27, "Al–Se": 2.38}}, "ground_state": {"method": "r²SCAN", "program": "dft", "energy_above_hull_meV_per_atom": 5}, "notes_on_the_results": {"notes": ["The structure is the supercell's average, in AgAlS2's symmetry, and the atoms lie up to 0.25 Å from its sites. A learned potential took the relaxation's first steps, and DFT finished it."]}, "run_times": {"this_property": ["r²SCAN single point, 6 runs (8 atoms): from 5 s (245 k-points) to 20 s (96 k-points) on 4 vCPUs (AMD EPYC), summing to 72 s.", "r²SCAN relaxation, 2 runs (8 atoms, 75 k-points, 4 steps): 5 to 14 s each on 4 vCPUs (AMD EPYC).", "r²SCAN relaxation (96 atoms, 2×2×2 k-mesh, 4 steps): 1.7 min on 16 vCPUs (AMD EPYC).", "r²SCAN single point with band energies, 6 runs (8 atoms): from 5 s (75 k-points, bands at 39 k-points) to 16 s (75 k-points, bands at 49 k-points) on 4 vCPUs (AMD EPYC), summing to 51 s.", "r²SCAN single point with band energies (96 atoms, 1 k-point, bands at 9 k-points): 88 s on 16 vCPUs (AMD EPYC).", "The learned potential PET-MAD, first guess at the structure, which DFT may not use (8 atoms): 10 s on 4 vCPUs (AMD EPYC).", "The learned potential PET-MAD, relaxations of the shaken end members, with the choice of their supercell (96 atoms): 66 s on 4 vCPUs (AMD EPYC).", "HSE06 single point with band energies, 4 runs (8 atoms, bands at 4 k-points): from 19 s to 34 s (both of those: 12 k-points) on 16 vCPUs (AMD EPYC), summing to 1.9 min.", "icet and the learned potential PET-MAD, search for a special quasirandom structure, and its relaxation to start DFT from (96 atoms): 37 s on 4 vCPUs (Intel Xeon).", "r²SCAN+SOC single point with band energies, 2 runs (8 atoms, 12 k-points, bands at 4 k-points): 16 to 26 s each on 4 vCPUs (AMD EPYC).", "HSE06 single point with unfolded bands (96 atoms, 1 k-point, bands at 3 k-points): 20 min on 32 vCPUs (AMD EPYC).", "Together these used 12 vCPU-hours.", "Its runs, timed or not, include those on its pure end members."]}}